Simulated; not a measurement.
{"formula": "TlHgMn2Cl8", "space_group": "P-1", "property": "band gap", "method": {"name": "HSE06, without phonons or spin–orbit coupling, but for the values that name the coupling", "program": "dft", "known_error": "In our tests on 44 magnetic insulators of 3d metals, HSE06 missed the measured gap, mostly an edge of absorption, by 0.7 eV on average, and was usually too wide."}, "notes": ["The least direct gap is taken within one spin.", "HSE06's band edges were sought on its k-mesh, at points where the ground state's bands lie at or near their edges, and where its own levels pointed to a narrower gap. So a place that symmetry doesn't fix is usually taken from those bands, and is only rough.", "HSE06 can hold up moments and open a false gap in a compound that is really a metal, as many with one d electron or a mixed valence are.", "That is with the moments along c, and is only an estimate, since a magnet's band edges may be other states in the two methods.", "Coordinates of k are in the reciprocal axes of the conventional cell.", "The remaining notes are on the crystal's structure and ground state.", "r²SCAN+U+rVV10 can choose the wrong magnetic order, or give one to a crystal that really has none."], "caution": "The crystal's structure or ground state is in some doubt; see the notes after the results.", "structure": {"cell": {"a": 6.22, "b": 6.221, "c": 9.278, "alpha": 68.14, "beta": 77.07, "gamma": 65.95}, "sites": [["Tl", "1a", 0, 0, 0], ["Hg", "1b", 0, 0, 0.5], ["Mn", "2i", 0.403, 0.4588, 0.2125], ["Cl", "2i", 0.0319, 0.4405, 0.3199], ["Cl", "2i", 0.3386, 0.3644, 0.9951], ["Cl", "2i", 0.3531, 0.7713, 0.3112], ["Cl", "2i", 0.3021, 0.9345, 0.6762]], "relaxed_in": "r²SCAN+U+rVV10 (U = 1.7 eV on Mn)", "starting_structure": "a calculated one from the Alexandria database"}, "values": {"band_gap_eV": 0.48, "gap_type": "indirect", "valence_top_at": "zone-boundary point k = (0, 0, 0.5)", "conduction_bottom_at": "near k = (0.33, 0.16, −0.23)", "least_direct_gap_eV": 0.53, "least_direct_gap_at": "zone-boundary point k = (0.5, 0, 0)", "band_gap_with_spin_orbit_eV": 0.47, "sizes_of_the_largest_moments_within_atomic_spheres_μB": {"Mn": 4.1}}, "ground_state": {"method": "r²SCAN+U+rVV10", "program": "dft", "energy_above_hull_meV_per_atom": 120, "band_gap_eV": 0.1, "band_gap_with_spin_orbit_eV": 0.09, "magnetic_order": "ferromagnetic", "kind_of_order_is_decided_in_this_method": false}, "notes_on_the_results": {"notes": ["Both edges belong to the majority spin.", "The gap with spin–orbit coupling is HSE06's, less the 0.01 eV that the coupling takes from the gap in r²SCAN+U+rVV10 on this structure.", "The coupling changes the ground state's gap by at most a third, and on average narrows its direct gaps by under a third of the least one, so the bands are taken not to be inverted by it.", "The remaining notes are on the crystal's structure and ground state.", "The crystal's relaxation moved far from the starting structure.", "The crystal's strongest bonds, judged by their lengths, formed layers before its relaxation, and now form a three-dimensional network.", "The magnetic order is undecided, since the lowest states are too close to rank with confidence.", "The gap depends on the order: in r²SCAN+U+rVV10 and on the same k-points, another state, with opposed spins and no net moment, has a gap that is 0.09 eV wider."]}, "run_times": {"this_property": ["HSE06 single point with band energies, 3 runs (12 atoms, 24 k-points, spin-polarised): from 43 s (bands at 7 k-points) to 52 s (bands at 8 k-points) on 16 vCPUs (Intel Xeon), summing to 2.5 min.", "PBEsol+U single point, 2 runs (12 atoms, 12 k-points, spin-polarised): 4 s each on 4 vCPUs (AMD EPYC).", "PBEsol+U search for the lowest filling of the orbitals (12 atoms, 12 k-points, spin-polarised, light settings): 4 s on 4 vCPUs (AMD EPYC).", "Together these used 40 vCPU-minutes."]}}